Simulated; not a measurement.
{"material": "amorphous Al₅₆Ca₄₄ oxynitride with 14% N", "family": "silicate glasses and oxynitrides", "design": {"base": "Al", "second": "Ca", "second_percent": 44, "third": null, "third_percent": 0, "fourth": null, "fourth_percent": 0, "nitrogen": 14}, "nominal_atomic_percent": {"Al": 25.5, "Ca": 20.03, "N": 7.63, "O": 46.84}, "method": "One cell of this glass, which learned potentials quenched from the melt and DFT then relaxed. One cell's values scatter about the glass's. Springs kept the hot anions from pairing. So fast a quench leaves more disorder than a real glass has, and the composition may really crystallise or unmix. VASP then calculated the cells in r²SCAN+rVV10 at one k-point, without spin. A cell counts as relaxed if no force is over 0.15 eV/Å. A learned potential proposes how the ions follow a strain or a field, and directions in which it slides are pinned. That can leave one cell's modulus a fifth too high. The moduli are Voigt's averages, an upper bound. Neighbours are counted within 1.32 times the cation's usual distance to its three nearest anions, and their means are over the cations. The mean bond length averages each kind of bond's median. The formation energy is from the elements' crystals and molecules, whose runs had their own cutoff and k-meshes, with no correction. The electrons' responses are plain r²SCAN's. The spectrum is of independent electrons on a finer mesh, with the empty bands raised by HSE06's shift. Tauc's line is fitted where α is 30,000 to 200,000 per cm, and no gap is given where it ends well below the cells' lowest transitions. The index is at 633 nm, from ε∞ in a finite field, with that spectrum's dispersion.", "check_against_measurements": {"summary": "Against measurements on dense films and bulk glasses of oxides and oxynitrides, this method's mean error, and its root-mean-square error in a change, were: density 1% low and 5% (45 cases); Young's modulus 18% low and 21% (29 cases); index 1% high and 3% (34 cases); dielectric constant κ 3% low and 37% (76 cases); Tauc gap 13% low and 23% (31 cases, and 1 with no value). Over amorphous materials of all sorts, they were 1% high and 2% for 50 bond lengths, and 1% high and 13% for 53 coordination numbers. No formation energy or thermal conductivity was compared.", "properties": {"density": {"bar": "met", "least_change_taken_as_resolved": "12%"}, "Young's modulus": {"bar": "missed, with an error in a change of 21% (23% among films), against a bar of 11% and 64% for predicting no change", "least_change_taken_as_resolved": "26%"}, "refractive index": {"bar": "missed, with an error in a change of 4.1% among films, against a bar of 3.5% and 19% for predicting no change", "least_change_taken_as_resolved": "7%"}, "dielectric constant κ": {"bar": "missed, with an error in a change of 37% (45% among films), against a bar of 15% and 90% for predicting no change", "least_change_taken_as_resolved": "57%"}, "Tauc gap": {"bar": "missed, with an error in a change of 23%, against a bar of 9% and 39% for predicting no change", "least_change_taken_as_resolved": "26%"}, "mean bond length": {"bar": "missed, with an error in a change of 2.7% among films, against a bar of 2% and 22% for predicting no change", "least_change_taken_as_resolved": "4%"}, "mean coordination number": {"bar": "missed, with an error in a change of 13% (15% among films), against a bar of 10% and 69% for predicting no change", "least_change_taken_as_resolved": "17%"}}}, "atoms_in_the_cell": {"Al": 25, "Ca": 20, "N": 7, "O": 47}, "density_g_per_cm3": 2.978, "youngs_modulus_gpa": 95.172, "mean_coordination": 4.8, "mean_bond_length_angstrom": 2.111, "formation_energy_ev_per_atom": -2.999, "static_dielectric_constant": 10.654, "refractive_index": 1.774, "tauc_gap_ev": 4.629, "bulk_modulus_gpa": 73.447, "shear_modulus_gpa": 37.059, "electronic_dielectric_constant": 3.068, "hse06_gap_between_levels_at_gamma_ev": 3.628, "failures": [], "structure_from_the_learned_potential": {"cubic_cell_side_angstrom": 10.922, "positions_angstrom": {"Al": [[1.242, 10.504, 5.8], [0.548, 2.261, 7.017], [6.595, 1.464, 7.65], [5.508, 10.025, 1.481], [1.969, 4.946, 7.289], [1.785, 8.117, 4.343], [5.808, 4.804, 3.36], [8.36, 2.738, 2.971], [1.009, 5.872, 2.154], [2.22, 8.099, 7.253], [5.43, 1.968, 2.535], [4.37, 0.028, 6.196], [1.006, 3.259, 9.636], [5.457, 1.41, 10.51], [0.187, 3.578, 1.473], [10.222, 6.694, 7.482], [2.768, 8.279, 1.432], [8.219, 8.633, 2.094], [8.973, 1.793, 5.738], [6.325, 9.221, 7.429], [6.478, 4.253, 9.53], [10.358, 8.338, 3.508], [3.368, 10.697, 3.669], [9.638, 5.048, 10.364], [10.832, 9.819, 0.588]], "Ca": [[8.425, 5.79, 1.868], [9.549, 10.236, 7.176], [8.509, 8.197, 9.55], [10.708, 4.784, 4.738], [7.847, 6.812, 5.635], [5.818, 6.937, 0.283], [9.415, 1.362, 10.54], [1.455, 10.743, 9.331], [3.631, 2.631, 8.411], [4.86, 6.332, 8.108], [4.967, 7.894, 4.422], [10.675, 0.492, 3.41], [2.32, 2.699, 4.486], [8.717, 3.901, 7.766], [5.61, 3.867, 6.097], [4.465, 9.519, 9.579], [7.071, 10.487, 4.385], [2.572, 1.225, 0.97], [1.373, 6.761, 9.985], [3.742, 4.522, 0.892]], "N": [[0.659, 6.923, 3.542], [6.405, 2.385, 9.26], [0.485, 9.379, 4.638], [1.131, 3.786, 6.21], [10.574, 5.323, 0.992], [1.436, 1.892, 8.554], [9.836, 9.479, 2.078]], "O": [[2.826, 0.232, 5.452], [6.632, 9.244, 2.556], [9.655, 2.561, 1.724], [1.096, 6.658, 7.291], [4.974, 2.525, 0.924], [8.957, 0.169, 5.159], [7.876, 4.885, 10.498], [5.242, 5.799, 2.074], [4.822, 3.264, 3.635], [2.423, 6.524, 1.229], [7.884, 7.621, 0.723], [1.302, 9.635, 7.354], [4.39, 8.751, 0.842], [1.572, 3.18, 0.412], [7.245, 10.727, 7.689], [10.039, 6.326, 9.22], [0.463, 0.571, 0.509], [3.837, 0.802, 9.957], [10.015, 9.897, 9.887], [6.197, 10.81, 0.096], [9.199, 8.082, 7.307], [4.894, 10.342, 4.629], [2.95, 7.867, 5.656], [7.086, 1.51, 2.915], [3.709, 4.688, 7.07], [0.49, 1.137, 5.644], [2.956, 8.913, 3.126], [9.723, 1.918, 7.352], [1.189, 4.154, 2.868], [1.847, 4.707, 9.078], [5.022, 5.118, 10.067], [7.438, 4.219, 2.999], [8.695, 7.548, 3.514], [7.416, 2.412, 6.369], [10.154, 3.474, 9.741], [6.589, 8.566, 5.849], [6.685, 4.919, 7.871], [5.909, 5.748, 4.834], [9.491, 5.505, 6.444], [4.635, 9.777, 7.408], [6.269, 8.165, 8.87], [2.095, 0.904, 3.1], [3.066, 7.795, 8.761], [9.422, 2.803, 4.377], [4.536, 0.355, 2.324], [4.953, 1.559, 6.836], [1.5, 8.953, 0.389]]}}, "structure_relaxed_by_dft": {"cubic_cell_side_angstrom": 10.905, "positions_angstrom": {"Al": [[1.245, 10.491, 5.792], [0.543, 2.26, 7.01], [6.576, 1.467, 7.635], [5.497, 10.005, 1.479], [1.971, 4.95, 7.278], [1.784, 8.095, 4.342], [5.792, 4.795, 3.348], [8.341, 2.721, 2.961], [1.005, 5.857, 2.157], [2.225, 8.093, 7.248], [5.422, 1.957, 2.534], [4.37, 0.029, 6.179], [1.005, 3.252, 9.624], [5.45, 1.409, 10.493], [0.186, 3.56, 1.477], [10.213, 6.685, 7.476], [2.766, 8.264, 1.428], [8.208, 8.627, 2.084], [8.944, 1.793, 5.728], [6.318, 9.206, 7.424], [6.457, 4.25, 9.516], [10.344, 8.328, 3.509], [3.362, 10.675, 3.659], [9.618, 5.043, 10.36], [10.817, 9.813, 0.586]], "Ca": [[8.403, 5.79, 1.879], [9.558, 10.222, 7.175], [8.504, 8.185, 9.535], [10.692, 4.781, 4.731], [7.84, 6.792, 5.626], [5.819, 6.926, 0.263], [9.411, 1.353, 10.501], [1.473, 10.723, 9.321], [3.623, 2.645, 8.403], [4.868, 6.342, 8.068], [4.972, 7.87, 4.396], [10.663, 0.489, 3.415], [2.307, 2.69, 4.49], [8.698, 3.9, 7.761], [5.589, 3.866, 6.082], [4.46, 9.506, 9.571], [7.076, 10.434, 4.388], [2.563, 1.226, 0.973], [1.377, 6.751, 9.969], [3.734, 4.525, 0.884]], "N": [[0.651, 6.904, 3.55], [6.383, 2.389, 9.237], [0.487, 9.366, 4.63], [1.134, 3.784, 6.204], [10.548, 5.308, 1.009], [1.432, 1.881, 8.543], [9.826, 9.47, 2.079]], "O": [[2.825, 0.224, 5.432], [6.61, 9.211, 2.554], [9.632, 2.542, 1.716], [1.1, 6.655, 7.292], [4.97, 2.523, 0.921], [8.945, 0.165, 5.155], [7.855, 4.884, 10.48], [5.23, 5.803, 2.068], [4.809, 3.254, 3.627], [2.411, 6.511, 1.222], [7.882, 7.608, 0.715], [1.303, 9.626, 7.349], [4.383, 8.735, 0.836], [1.576, 3.178, 0.411], [7.236, 10.716, 7.663], [10.03, 6.32, 9.214], [0.464, 0.581, 0.499], [3.831, 0.798, 9.94], [9.998, 9.893, 9.865], [6.19, 10.791, 0.096], [9.183, 8.073, 7.301], [4.9, 10.328, 4.613], [2.954, 7.85, 5.653], [7.074, 1.486, 2.918], [3.711, 4.699, 7.064], [0.493, 1.137, 5.642], [2.954, 8.891, 3.122], [9.701, 1.918, 7.342], [1.192, 4.14, 2.867], [1.85, 4.7, 9.065], [5.002, 5.117, 10.04], [7.416, 4.201, 2.974], [8.677, 7.55, 3.516], [7.393, 2.419, 6.359], [10.137, 3.474, 9.727], [6.568, 8.532, 5.851], [6.674, 4.92, 7.858], [5.903, 5.739, 4.823], [9.479, 5.496, 6.439], [4.628, 9.765, 7.401], [6.263, 8.153, 8.866], [2.086, 0.898, 3.093], [3.067, 7.789, 8.759], [9.401, 2.805, 4.369], [4.519, 0.351, 2.31], [4.936, 1.564, 6.824], [1.503, 8.947, 0.384]]}}, "run_times": ["melt and quench on the learned potential PET-MAD-S 1.6 (with VASP's single points, to correct its pressure), 6 runs (99 to 103 atoms): 5,976 to 7,716 s each on 4 vCPUs (AMD EPYC).", "r²SCAN+rVV10 relaxation in VASP, 6 runs (99 to 103 atoms): 236 to 576 s each on 16 vCPUs (AMD EPYC, Intel Xeon).", "r²SCAN response to a field in VASP, 4 runs (99 to 103 atoms): 866 to 1,781 s each on 16 vCPUs (AMD EPYC).", "r²SCAN+rVV10 force constants in VASP, 4 runs (99 to 103 atoms): 300 to 834 s each on 16 vCPUs (AMD EPYC).", "r²SCAN+rVV10 elastic constants in VASP, 6 runs (99 to 103 atoms): 644 to 1,561 s each on 16 vCPUs (AMD EPYC, Intel Xeon).", "HSE06 levels in VASP, 4 runs (99 to 103 atoms): 137 to 225 s each on 16 vCPUs (AMD EPYC, Intel Xeon).", "r²SCAN optical spectrum in VASP, 4 runs (99 to 103 atoms): 651 to 808 s each on 16 vCPUs (AMD EPYC, Intel Xeon)."]}